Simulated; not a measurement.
{"formula": "Ba4PdSn", "space_group": "C2/c", "property": "Mössbauer parameters", "of": {"nucleus": "119Sn"}, "method": {"name": "r²SCAN", "program": "dft", "known_error": "In our tests its isomer shifts missed 27 measured ones by 0.12 mm/s on average, and its splittings were typically a quarter off, and too large for tin(II)."}, "notes": ["The parameters are for atoms at rest. Velocities are for the γ ray of 23.87 keV. The splitting has the sign of eQVzz, for the excited level's tabulated quadrupole moment Q of −132 mb (Stone, IAEA, INDC(NDS)-0833, 2021).", "The hyperfine field rests on the calculated magnetic order, leaves out its orbital and dipolar parts, and isn't given as a value. At Sb in Pd₂MnSb it was 15% too large (Phys. Rev. C 13, OSTI 7362589).", "The isomer shift is against CaSnO₃ or SnO₂, from the density at the nucleus by a straight line that is fitted to the measured shifts of 27 sites. How well it ranks similar crystals hasn't been tested.", "Spin–orbit coupling is left out, which can move the gradients at and beside Sn. In our tests it moved some heavy elements' by next to nothing, and Bi's in Bi₂Se₃ by over half.", "The gradients are those of the magnetic state, whose order, uneven filling of the orbitals or slight distortion can give a site a gradient or an asymmetry that the structure's symmetry forbids."], "caution": "The crystal's structure or ground state is in some doubt; see the notes after the results.", "values": {"sites": {"Sn": {"isomer_shift_mm_per_s": 1.97, "quadrupole_splitting_mm_per_s": -0.67, "Vzz_1e21_V_per_m2": 7.77, "asymmetry": 0.45, "Vzz_axis": "at 67° to its shortest bond (to Ba)", "contact_hyperfine_field_T": null}}}, "structure": {"cell": {"a": 10.591, "b": 15.698, "c": 7.806, "beta": 125.04}, "sites": [["Ba", "8f", 0.1209, 0.1831, 0.0953], ["Ba", "8f", 0.2181, 0.4497, 0.2812], ["Pd", "4e", 0, 0.0047, 0.25], ["Sn", "4e", 0, 0.634, 0.25]], "relaxed_in": "r²SCAN", "starting_structure": "a calculated one from the Alexandria database"}, "ground_state": {"method": "r²SCAN", "program": "dft", "energy_above_hull_meV_per_atom": 86, "magnetic_order": "ferromagnetic", "kind_of_order_is_decided_in_this_method": false}, "notes_on_the_results": {"notes": ["At Sn the calculation gives a contact hyperfine field of +2.7 T, counted as positive along the crystal's net spin moment.", "By Löwdin's projections, Sn's valence shell holds 1.40 s and 3.22 p electrons, of which the p orbital along the axis of Vzz holds 1.05 electrons, and the two across it 1.09 each on average. These counts move charge from anions to cations, so they compare only between sites with like neighbours, and to about 0.03 electron. In our tests an imbalance of under 0.2 electron followed the gradient poorly. In a few test crystals an s electron was worth about +3.6 mm/s of shift, and a p electron −0.4.", "The remaining notes are on the crystal's structure and ground state.", "The magnetic order is undecided, since a rougher run with opposed spins, which are slight within the atomic spheres, ended near or below parallel spins and wasn't followed up. DFT often gives a metal weak moments that the real one lacks, so this one's may not be real."]}, "run_times": {"this_property": ["r²SCAN single point with electric field gradients, 2 runs (12 atoms, spin-polarised): 76 s (168 k-points) and 85 s (360 k-points) on 16 vCPUs (AMD EPYC).", "r²SCAN single point (12 atoms, 168 k-points, spin-polarised): 87 s on 16 vCPUs (AMD EPYC).", "Together these used 66 vCPU-minutes."]}}